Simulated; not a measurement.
{"material": "amorphous Si₆₆La₂₄Sr₁₀ oxide", "family": "silicate glasses and oxynitrides", "design": {"base": "Si", "second": "La", "second_percent": 24, "third": "Sr", "third_percent": 10, "fourth": null, "fourth_percent": 0, "nitrogen": 0}, "nominal_atomic_percent": {"La": 8.63, "O": 64.03, "Si": 23.74, "Sr": 3.6}, "method": "One cell of this glass, which learned potentials quenched from the melt and DFT then relaxed. One cell's values scatter about the glass's. Springs kept the hot anions from pairing. So fast a quench leaves more disorder than a real glass has, and the composition may really crystallise or unmix. VASP then calculated the cells in r²SCAN+rVV10 at one k-point, without spin. A cell counts as relaxed if no force is over 0.15 eV/Å. A learned potential proposes how the ions follow a strain or a field, and directions in which it slides are pinned. That can leave one cell's modulus a fifth too high. The moduli are Voigt's averages, an upper bound. Neighbours are counted within 1.32 times the cation's usual distance to its three nearest anions, and their means are over the cations. The mean bond length averages each kind of bond's median. The formation energy is from the elements' crystals and molecules, whose runs had their own cutoff and k-meshes, with no correction. The electrons' responses are plain r²SCAN's. The spectrum is of independent electrons on a finer mesh, with the empty bands raised by HSE06's shift. Tauc's line is fitted where α is 30,000 to 200,000 per cm, and no gap is given where it ends well below the cells' lowest transitions. The index is at 633 nm, from ε∞ in a finite field, with that spectrum's dispersion.", "check_against_measurements": {"summary": "Against measurements on dense films and bulk glasses of oxides and oxynitrides, this method's mean error, and its root-mean-square error in a change, were: density 1% low and 5% (45 cases); Young's modulus 18% low and 21% (29 cases); index 1% high and 3% (34 cases); dielectric constant κ 3% low and 37% (76 cases); Tauc gap 13% low and 23% (31 cases, and 1 with no value). Over amorphous materials of all sorts, they were 1% high and 2% for 50 bond lengths, and 1% high and 13% for 53 coordination numbers. No formation energy or thermal conductivity was compared.", "properties": {"density": {"bar": "met", "least_change_taken_as_resolved": "12%"}, "Young's modulus": {"bar": "missed, with an error in a change of 21% (23% among films), against a bar of 11% and 64% for predicting no change", "least_change_taken_as_resolved": "26%"}, "refractive index": {"bar": "missed, with an error in a change of 4.1% among films, against a bar of 3.5% and 19% for predicting no change", "least_change_taken_as_resolved": "7%"}, "dielectric constant κ": {"bar": "missed, with an error in a change of 37% (45% among films), against a bar of 15% and 90% for predicting no change", "least_change_taken_as_resolved": "57%"}, "Tauc gap": {"bar": "missed, with an error in a change of 23%, against a bar of 9% and 39% for predicting no change", "least_change_taken_as_resolved": "26%"}, "mean bond length": {"bar": "missed, with an error in a change of 2.7% among films, against a bar of 2% and 22% for predicting no change", "least_change_taken_as_resolved": "4%"}, "mean coordination number": {"bar": "missed, with an error in a change of 13% (15% among films), against a bar of 10% and 69% for predicting no change", "least_change_taken_as_resolved": "17%"}}}, "atoms_in_the_cell": {"La": 10, "O": 66, "Si": 24, "Sr": 3}, "density_g_per_cm3": 3.772, "youngs_modulus_gpa": 67.009, "mean_coordination": 5.054, "mean_bond_length_angstrom": 2.058, "formation_energy_ev_per_atom": -3.236, "static_dielectric_constant": 9.448, "refractive_index": 1.679, "tauc_gap_ev": 6.407, "bulk_modulus_gpa": 58.346, "shear_modulus_gpa": 25.604, "electronic_dielectric_constant": 2.777, "hse06_gap_between_levels_at_gamma_ev": 5.571, "failures": [], "structure_from_the_learned_potential": {"cubic_cell_side_angstrom": 11.43, "positions_angstrom": {"La": [[8.427, 2.0, 9.974], [9.051, 1.771, 3.577], [0.363, 1.195, 0.824], [7.642, 9.838, 6.738], [4.847, 3.897, 8.201], [1.131, 5.55, 6.83], [11.256, 8.311, 9.621], [7.903, 6.429, 10.27], [5.169, 1.089, 4.085], [4.503, 0.233, 7.859]], "O": [[6.564, 2.806, 5.265], [8.459, 8.703, 9.615], [5.333, 2.88, 2.378], [7.107, 1.125, 2.571], [10.695, 0.603, 5.115], [5.901, 5.355, 6.525], [8.046, 10.918, 10.883], [10.212, 6.263, 7.651], [4.261, 1.851, 9.63], [2.066, 7.402, 8.214], [3.622, 2.21, 7.006], [0.53, 10.596, 2.1], [0.87, 6.845, 4.729], [3.286, 2.639, 4.49], [7.575, 7.201, 7.537], [2.008, 2.916, 10.835], [7.14, 2.556, 0.231], [6.169, 9.935, 3.898], [10.86, 3.918, 0.633], [8.608, 6.22, 5.369], [6.924, 2.432, 8.04], [2.86, 4.695, 9.038], [6.532, 10.479, 8.784], [9.507, 8.467, 6.41], [3.332, 4.675, 6.222], [6.898, 6.489, 0.791], [0.113, 2.549, 2.694], [6.839, 5.86, 3.327], [9.208, 4.22, 10.043], [1.55, 10.022, 5.122], [8.612, 10.615, 4.337], [1.191, 3.298, 6.09], [6.289, 7.675, 5.088], [11.182, 1.383, 7.604], [9.205, 11.219, 7.355], [6.12, 8.858, 10.807], [0.032, 8.032, 2.498], [6.487, 0.514, 6.327], [10.211, 6.43, 10.967], [5.284, 0.782, 0.739], [1.861, 0.926, 9.095], [9.544, 0.634, 1.292], [2.408, 5.319, 0.231], [3.997, 7.38, 0.195], [7.853, 9.967, 1.791], [9.379, 3.921, 2.907], [5.996, 5.839, 9.064], [3.798, 11.268, 5.554], [3.88, 8.735, 4.727], [4.844, 7.636, 7.599], [1.034, 8.703, 0.08], [0.252, 5.324, 2.672], [0.459, 4.814, 9.843], [3.422, 0.24, 2.6], [0.154, 10.386, 8.879], [4.572, 5.579, 1.903], [4.063, 9.918, 0.659], [3.218, 9.542, 7.199], [8.849, 2.028, 6.203], [8.24, 8.153, 3.56], [5.371, 7.862, 2.626], [2.36, 6.831, 2.39], [2.737, 0.621, 0.072], [3.788, 9.021, 9.589], [10.12, 9.54, 0.583], [10.805, 1.187, 10.148]], "Si": [[7.572, 6.89, 4.351], [6.052, 6.517, 7.581], [3.273, 6.303, 1.166], [10.046, 0.898, 6.552], [1.984, 4.492, 10.332], [2.781, 3.152, 5.945], [7.745, 9.729, 3.358], [10.843, 4.002, 2.3], [3.428, 8.24, 8.186], [5.312, 8.547, 4.076], [5.965, 6.441, 2.029], [10.516, 4.861, 10.75], [0.242, 0.548, 8.914], [3.905, 0.033, 1.102], [0.889, 6.74, 3.129], [9.081, 6.964, 6.78], [4.494, 8.796, 11.042], [6.24, 1.962, 1.429], [3.027, 9.856, 5.585], [8.939, 10.657, 0.815], [0.183, 9.216, 1.326], [2.808, 1.637, 10.214], [7.276, 9.729, 10.007], [7.204, 2.0, 6.498]], "Sr": [[10.852, 9.346, 4.626], [4.994, 4.487, 4.321], [1.517, 0.907, 4.179]]}}, "structure_relaxed_by_dft": {"cubic_cell_side_angstrom": 11.419, "positions_angstrom": {"La": [[8.415, 1.997, 9.946], [9.036, 1.827, 3.603], [0.359, 1.22, 0.83], [7.64, 9.83, 6.731], [4.843, 3.876, 8.182], [1.117, 5.543, 6.786], [11.269, 8.292, 9.597], [7.905, 6.462, 10.262], [5.166, 1.081, 4.083], [4.488, 0.211, 7.857]], "O": [[6.559, 2.795, 5.255], [8.447, 8.716, 9.563], [5.327, 2.888, 2.379], [7.119, 1.15, 2.583], [10.676, 0.606, 5.105], [5.895, 5.335, 6.51], [8.034, 10.919, 10.865], [10.218, 6.274, 7.643], [4.27, 1.827, 9.627], [2.057, 7.39, 8.219], [3.6, 2.192, 6.997], [0.531, 10.606, 2.093], [0.875, 6.841, 4.728], [3.287, 2.624, 4.477], [7.572, 7.191, 7.519], [2.016, 2.909, 10.832], [7.115, 2.546, 0.21], [6.139, 9.921, 3.882], [10.849, 3.918, 0.622], [8.608, 6.205, 5.358], [6.901, 2.415, 8.037], [2.901, 4.697, 9.062], [6.5, 10.473, 8.766], [9.498, 8.464, 6.381], [3.32, 4.659, 6.217], [6.889, 6.471, 0.783], [0.104, 2.569, 2.698], [6.839, 5.838, 3.322], [9.2, 4.217, 10.008], [1.532, 10.021, 5.125], [8.578, 10.621, 4.353], [1.175, 3.287, 6.048], [6.279, 7.662, 5.084], [11.197, 1.378, 7.59], [9.195, 11.221, 7.368], [6.12, 8.851, 10.799], [0.028, 8.041, 2.5], [6.477, 0.5, 6.319], [10.21, 6.424, 10.95], [5.284, 0.76, 0.789], [1.869, 0.905, 9.105], [9.531, 0.654, 1.3], [2.376, 5.316, 0.252], [3.992, 7.359, 0.177], [7.84, 9.975, 1.791], [9.361, 3.956, 2.892], [6.027, 5.794, 9.054], [3.802, 11.246, 5.557], [3.86, 8.713, 4.721], [4.837, 7.598, 7.616], [1.037, 8.699, 0.077], [0.267, 5.335, 2.652], [0.467, 4.797, 9.82], [3.408, 0.215, 2.631], [0.168, 10.359, 8.835], [4.561, 5.554, 1.891], [4.056, 9.893, 0.678], [3.221, 9.511, 7.185], [8.844, 2.036, 6.215], [8.222, 8.158, 3.56], [5.359, 7.832, 2.62], [2.367, 6.853, 2.393], [2.738, 0.623, 0.104], [3.79, 9.031, 9.579], [10.11, 9.549, 0.582], [10.793, 1.162, 10.137]], "Si": [[7.567, 6.88, 4.342], [6.057, 6.49, 7.575], [3.266, 6.298, 1.168], [10.042, 0.901, 6.552], [1.989, 4.487, 10.331], [2.772, 3.136, 5.93], [7.723, 9.735, 3.358], [10.831, 4.022, 2.289], [3.427, 8.225, 8.19], [5.292, 8.524, 4.067], [5.958, 6.412, 2.022], [10.509, 4.853, 10.721], [0.253, 0.532, 8.904], [3.895, 0.016, 1.133], [0.893, 6.752, 3.122], [9.08, 6.961, 6.763], [4.491, 8.784, 11.037], [6.239, 1.964, 1.432], [3.015, 9.84, 5.577], [8.927, 10.666, 0.813], [0.184, 9.22, 1.323], [2.816, 1.623, 10.221], [7.262, 9.732, 9.985], [7.195, 1.985, 6.494]], "Sr": [[10.82, 9.368, 4.598], [4.991, 4.471, 4.314], [1.507, 0.91, 4.183]]}}, "run_times": ["melt and quench on the learned potential PET-MAD-S 1.6 (with VASP's single points, to correct its pressure), 6 runs (97 to 103 atoms): 3,647 to 7,495 s each on 4 vCPUs (AMD EPYC, Intel Xeon).", "r²SCAN+rVV10 relaxation in VASP, 6 runs (97 to 103 atoms): 386 to 1,831 s each on 16 vCPUs (AMD EPYC, Intel Xeon).", "r²SCAN response to a field in VASP, 4 runs (97 to 103 atoms): 1,995 to 3,680 s each on 16 vCPUs (AMD EPYC).", "r²SCAN response to a field in VASP (again, by damped steps, as the Born charges had missed their sum rule), 2 runs (100 to 103 atoms): 2,728 to 2,955 s each on 16 vCPUs (AMD EPYC).", "r²SCAN+rVV10 force constants in VASP, 4 runs (97 to 103 atoms): 813 to 1,275 s each on 16 vCPUs (AMD EPYC).", "r²SCAN+rVV10 elastic constants in VASP, with no result: 1,679 s on 16 vCPUs (Intel Xeon).", "HSE06 levels in VASP, 4 runs (97 to 103 atoms): 205 to 327 s each on 16 vCPUs (AMD EPYC, Intel Xeon).", "r²SCAN optical spectrum in VASP, 4 runs (97 to 103 atoms): 1,004 to 1,361 s each on 16 vCPUs (AMD EPYC).", "r²SCAN+rVV10 elastic constants in VASP, 5 runs (97 to 103 atoms): 991 to 3,897 s each on 16 vCPUs (AMD EPYC)."]}